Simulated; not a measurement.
{"formula": "Rb8ZrMo6O24", "space_group": "C2/m", "property": "effective masses", "method": {"name": "r²SCAN without spin–orbit coupling or phonons, as the bare bands' conductivity masses, averaged over each edge's carriers at 300 K", "program": "The DFT code and BoltzTraP2 26.3.1"}, "notes": ["A carrier's mass is the harmonic mean over directions.", "The distance to the next band is the least at one k-point, among the states within 0.1 eV of the edge.", "A density-of-states mass gives the effective density of states at 300 K, and can lie under the conductivity mass where a band isn't parabolic.", "Values are capped at 50 mₑ. A heavier mass is only rough, and the interpolation's noise can make it far too light.", "Coordinates of k are in the reciprocal axes of the conventional cell.", "The remaining notes are on the crystal's structure and ground state.", "In a wide-gap oxide of Ti, V, Nb, Ta, Mo or W, the gap in r²SCAN is typically 0 to 15% below the measured edge of absorption, by our tests."], "caution": "Some of these results are doubtful; see the notes after them.", "values": {"electron_mass_mₑ": 7.4, "electron_masses_by_direction_mₑ": {"at 8° from the normal to the bc plane": 3.1, "at 8° from c": 15, "along b": 47}, "electron_density_of_states_mass_mₑ": 10, "effective_density_of_conduction_states_at_300_K_per_cm3": 8.1e+20, "conduction_bottom_at": "zone-boundary point k = (0.5, 0.5, 0)", "distance_to_the_next_conduction_band_eV": 0.0, "hole_mass_mₑ": "over 50", "hole_masses_by_direction_mₑ": {"at 11° from [10−1]": 42, "at 20° from the normal to the ab plane": "over 50", "along b": "over 50"}, "hole_density_of_states_mass_mₑ": 19, "effective_density_of_valence_states_at_300_K_per_cm3": 2e+21, "valence_top_at": "near k = (0.37, 0.98, −0.34)", "distance_to_the_next_valence_band_eV": 0.01}, "structure": {"cell": {"a": 9.975, "b": 18.898, "c": 7.962, "beta": 107.74}, "sites": [["Rb", "4g", 0, 0.3379, 0], ["Rb", "4i", 0.21, 0, 0.1547], ["Rb", "8j", 0.1899, 0.3258, 0.6052], ["Zr", "2c", 0, 0, 0.5], ["Mo", "4i", 0.3906, 0, 0.7098], ["Mo", "8j", 0.1005, 0.157, 0.7939], ["O", "4i", 0.219, 0, 0.535], ["O", "4i", 0.352, 0, 0.9086], ["O", "8j", 0.0087, 0.2311, 0.2685], ["O", "8j", 0.0089, 0.4254, 0.3044], ["O", "8j", 0.0075, 0.076, 0.6939], ["O", "8j", 0.1686, 0.1483, 0.0239], ["O", "8j", 0.2402, 0.1709, 0.7103]], "relaxed_in": "r²SCAN", "starting_structure": "a calculated one from the Materials Project"}, "ground_state": {"method": "r²SCAN", "program": "dft", "energy_above_hull_meV_per_atom": 0, "magnetic_order": "none"}, "notes_on_the_results": {"notes": ["Holes, whose edge lies at a point near k = (0.37, 0.98, −0.34): 41.6 mₑ at 11° from [10−1], 70 at 20° from the normal to the ab plane and 150 along b, with a harmonic mean of 67. Their density-of-states mass, with all bands and valleys, is 18.7 mₑ. At the edge's own wavevector, the next band lies 0.05 eV lower. Among the states within 0.1 eV of the edge, that vertical distance falls to about 0.01 eV."], "on_the_method": {"known_error": "We have no test on bands as narrow as its electrons' and holes', whose masses depend strongly on the functional, and whose real carriers often hop as small polarons."}}, "run_times": {"this_property": ["r²SCAN single point with band energies, 6 runs (39 atoms, 20 k-points): from 14 s (bands at 1 k-point) to 89 s (bands at 320 k-points) on 16 vCPUs (AMD EPYC), summing to 5.0 min.", "BoltzTraP2, band interpolation and Boltzmann transport (39 atoms, 21 bands, 220 irreducible k-points): 5 s on 4 vCPUs (Intel Xeon).", "Together these used 81 vCPU-minutes."]}}